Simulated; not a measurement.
{"formula": "CaGa2O4", "space_group": "Pnma", "property": "Seebeck coefficient against doping and temperature", "of": {"carriers": "electrons"}, "method": {"name": "Boltzmann equation at a constant relaxation time, on r²SCAN's bands with spin–orbit coupling", "program": "The DFT code and BoltzTraP2 26.3.1", "known_error": "In our only tests with gaps over 1 eV in r²SCAN, on three oxides and TiCoSb, whose gaps reach 2.2 eV, it fell short of all 14 measured coefficients, typically by a third. Our checks add no k-points between the lines that a note describes, so a value can occasionally be off by several times what they show, above all where many bands cross near an edge, as in a supercell."}, "notes": ["Each mass is that of one parabolic band with as many electrons and the same conductivity or Seebeck coefficient.", "The values without an axis are for grains of all orientations side by side.", "While one sign of carrier conducts, the coefficient depends on how the relaxation time changes with energy, and not on its length. The second set of values has scattering in proportion to the density of states, which in doped crystals missed measurements by more, nearly always falling short, and sometimes had the wrong sign.", "The highest power factor is sought among the dopings of 10¹⁷ to 10²¹ per cm³ that give the coefficient the carriers' own sign, and leave the Fermi level within 0.5 eV of the gap.", "Doping only moves the Fermi level in the static crystal's bands, which is crude at 10²¹ per cm³. Phonon drag and polarons are left out, and whether the crystal can be so doped or so heated isn't calculated.", "The remaining notes are on the crystal's structure and ground state.", "A real form can lie above another if it is made at high pressure or temperature. DFT can also misrank two forms, as r²SCAN puts rutile above anatase, and hcp Co above bcc.", "The gap in r²SCAN is typically 20 to 30% too narrow, by our tests."], "structure": {"cell": {"a": 9.115, "b": 2.984, "c": 10.565}, "sites": [["Ca", "4c", 0.2426, 0.25, 0.1547], ["Ga", "4c", 0.0645, 0.25, 0.3885], ["Ga", "4c", 0.0821, 0.25, 0.8959], ["O", "4c", 0.0818, 0.25, 0.5721], ["O", "4c", 0.2958, 0.25, 0.8394], ["O", "4c", 0.3824, 0.25, 0.5222], ["O", "4c", 0.4732, 0.25, 0.2836]], "relaxed_in": "r²SCAN", "starting_structure": "a calculated one from the Materials Project"}, "values": {"net_doping_per_cm3": [1e+18, 1e+19, 1e+20, 1e+21], "seebeck_coefficient_microvolt_per_K": {"300 K": [-349, -164, -46, null], "600 K": [-439, -246, -88, null], "900 K": [-493, -297, -124, null]}, "seebeck_coefficient_with_scattering_by_density_of_states_microvolt_per_K": {"300 K": [-304, -126, -27, null], "600 K": [-390, -200, -55, null], "900 K": [-442, -248, -82, null]}, "seebeck_coefficient_by_axis_microvolt_per_K": {"a": {"300 K": [-348, -164, -46, null], "600 K": [-439, -246, -88, null], "900 K": [-492, -297, -124, null]}, "b": {"300 K": [-349, -164, -47, null], "600 K": [-439, -246, -90, null], "900 K": [-494, -298, -126, null]}, "c": {"300 K": [-348, null, -46, null], "600 K": [-438, -245, -88, null], "900 K": [-492, -296, -123, null]}}, "conductivity_over_relaxation_time_1e18_per_ohm_m_s": {"300 K": [0.086, 0.85, 7.8, null], "600 K": [0.083, 0.82, 7.7, null], "900 K": [0.08, 0.8, 7.5, null]}, "conductivity_over_relaxation_time_by_axis_1e18_per_ohm_m_s": {"a": {"300 K": [0.086, 0.85, 7.9, null], "600 K": [0.083, 0.83, 7.8, null], "900 K": [0.08, 0.8, 7.5, null]}, "b": {"300 K": [0.095, 0.95, 8.8, null], "600 K": [0.093, 0.92, 8.7, null], "900 K": [0.09, 0.89, 8.5, null]}, "c": {"300 K": [0.076, null, 6.8, null], "600 K": [0.073, 0.72, 6.7, null], "900 K": [0.07, 0.7, 6.5, null]}}, "fermi_level_above_the_conduction_band_bottom_eV": {"300 K": [-0.04, 0.04, 0.23, null], "600 K": [-0.13, 0.0, 0.22, null], "900 K": [-0.25, -0.06, 0.2, null]}, "conductivity_mass_in_electron_masses": {"300 K": [0.33, 0.33, 0.36, null], "600 K": [0.34, 0.34, 0.37, null], "900 K": [0.35, 0.35, 0.37, null]}, "seebeck_mass_in_electron_masses": {"300 K": [0.32, 0.32, 0.34, null], "600 K": [0.33, 0.33, 0.34, null], "900 K": [0.33, 0.33, 0.34, null]}, "highest_power_factor_over_relaxation_time_1e10_W_per_m_K2_s": {"300 K": 2.4, "600 K": 6.5, "900 K": 12}, "doping_at_that_power_factor_per_cm3": {"300 K": 2e+19, "600 K": 5e+19, "900 K": 8e+19}, "seebeck_coefficient_at_that_power_factor_microvolt_per_K": {"300 K": -133, "600 K": -132, "900 K": -137}, "gap_of_these_bands_eV": 4.06}, "ground_state": {"method": "r²SCAN", "program": "dft", "energy_above_hull_meV_per_atom": 8, "magnetic_order": "none"}, "notes_on_the_results": {"notes": ["The bands have a gap of 4.06 eV, against a gap of 4.06 eV without spin–orbit coupling.", "Within 0.3 eV of their bottom, the conduction bands have minima at Γ (one valley).", "The sums count the calculated bands' states within 1.2 eV of the band edges, with BoltzTraP2's limit on the Fermi function's argument (fd._FD_XMAX) set to 60. For the second set, our script finds the mean squared velocity at each energy in bins of 0.005 meV, on up to eight randomly shifted k-meshes.", "BoltzTraP2 interpolated the bands from 331 k-points that symmetry leaves distinct, and misses further points near the edges by about 1 meV. The crystal's lattice planes lie up to 10.6 Å apart, so each k-point near a band edge was put on a line of 12 across the zone, at right angles to those planes. As a check, the sums were repeated with lines of half as many, and with a Fourier series that is smoother from one line to the next, each time with other random shifts. That changes the given tables of Seebeck coefficients and conductivities by 4% or less, with a coefficient's size taken as at least 86 μV/K and at most 500. Any that it changes by over 5%, or doesn't give, is null, as is an axis's coefficient wherever its conductivity is. So is any mass or power factor that rests on one, or itself changes by over 10%, or whose best doping isn't settled.", "A Seebeck coefficient is also null where the Fermi level would lie over 0.5 eV beyond the gap, which wasn't calculated.", "The remaining notes are on the crystal's structure and ground state.", "The crystal lies 8 meV per atom above another structure of this formula, a measured one (COD 2002270) in space group Pna2_1."]}, "run_times": {"this_property": ["r²SCAN+SOC single point with band energies, 5 runs (28 atoms, 40 k-points): from 49 s (bands at 27 k-points) to 6.0 min (bands at 108 k-points) on 16 vCPUs, summing to 11 min.", "BoltzTraP2, band interpolation and Boltzmann transport, 3 runs (28 atoms, 24 bands): from 30 s to 35 s (both of those: 331 irreducible k-points) on 4 vCPUs (AMD EPYC), summing to 95 s.", "BoltzTraP2, band interpolation and search for valleys (28 atoms, 24 bands, 120 irreducible k-points): 3 s on 4 vCPUs (Intel Xeon).", "Together these used 2.9 vCPU-hours."]}}